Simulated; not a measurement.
{"formula": "TiNiIrZn", "space_group": "I-4m2", "property": "relaxed structure and formation energy", "method": {"name": "r²SCAN", "program": "dft", "known_error": "On alloys and other crystals with few anions or none in our tests, it missed measured formation enthalpies by 0.05 eV per atom and volumes by 1.5% on average. Its competing phases and elements may have used any of our builds. Put on one zero, their energies agreed within 0.13 meV per atom in nine of ten, but about one magnetic run in fifty ended in another state."}, "notes": ["A learned potential took the relaxation's first steps, and DFT finished it. No distortion of lower symmetry was looked for, except any that an order of spins or orbitals brings, so the crystal may be unstable against one.", "The values with spin–orbit coupling rest on a further run, with no atom moved. All the others leave it out.", "The hull is built from a list of measured and predicted phases of these elements, in the same method. Most of those were relaxed by a learned potential and then loosely by DFT, which in a few left the potential's cell as it was.", "In our tests the cohesive energies of 22 transition metals missed by 0.4 eV per atom on average, and a compound carries its elements' errors in proportion.", "The states at the Fermi level are averaged over about 0.1 eV.", "The formation energy is relative to ω-Ti (lower in r²SCAN than its usual form), ferromagnetic fcc Ni, fcc Ir and hcp Zn.", "Our list of phases has no other structure of this formula, so none was compared."], "structure": {"cell": {"a": 3.943, "c": 6.837}, "sites": [["Ti", "2a", 0, 0, 0], ["Ni", "2c", 0, 0.5, 0.25], ["Ir", "2d", 0, 0.5, 0.75], ["Zn", "2b", 0, 0, 0.5]], "relaxed_in": "r²SCAN", "before_relaxation": {"source": "a calculated one from the Alexandria database", "space_group": "I-4m2", "cell": {"a": 3.978, "c": 6.914}, "sites": [["Ti", "2a", 0, 0, 0], ["Ni", "2c", 0, 0.5, 0.25], ["Ir", "2d", 0, 0.5, 0.75], ["Zn", "2b", 0, 0, 0.5]]}}, "values": {"formation_energy_eV_per_atom": -0.615, "energy_above_hull_meV_per_atom": 0, "cohesive_energy_eV_per_atom": 5.1, "band_gap_eV": 0.0, "states_at_fermi_level_per_eV_per_atom": 0.34, "unenhanced_sommerfeld_coefficient_mJ_per_K2_per_mol_of_atoms": 0.8, "density_g_per_cm3": 11.38, "volume_Å3_per_atom": 13.29, "magnetic_order": "none", "formation_energy_with_spin_orbit_eV_per_atom": -0.608, "band_gap_with_spin_orbit_eV": 0.0, "states_at_fermi_level_with_spin_orbit_per_eV_per_atom": 0.35, "dimensions_of_bonding": 3, "is_polar": false, "nearest_neighbours_Å": {"Ni–Zn": 2.61, "Ti–Ir": 2.61, "Ti–Ni": 2.61}, "neighbours": {"Ti": "4 Ni at 2.61 Å, 4 Ir at 2.61 Å and 4 Zn at 2.79 Å [cuboctahedron]", "Ni": "4 Ti at 2.61 Å, 4 Zn at 2.61 Å and 4 Ir at 2.79 Å [cuboctahedron]", "Ir": "4 Ti at 2.61 Å, 4 Zn at 2.61 Å and 4 Ni at 2.79 Å [cuboctahedron]", "Zn": "4 Ni at 2.61 Å, 4 Ir at 2.61 Å and 4 Ti at 2.79 Å [cuboctahedron]"}, "shortest_distances_of_other_pairs_Å": {"Ti–Ti": 3.94, "Ni–Ni": 3.94, "Ir–Ir": 3.94, "Zn–Zn": 3.94}, "lowest_mixture_of_other_formulas": [{"formula": "TiIrZn", "space_group": "P-3m1", "share_of_atoms": 0.375, "formation_energy_eV_per_atom": -0.708, "structure_is_from": "OQMD"}, {"formula": "TiNi3", "space_group": "P6_3/mmc", "share_of_atoms": 0.25, "formation_energy_eV_per_atom": -0.465, "structure_is_from": "the Materials Project"}, {"formula": "TiIr2Zn", "space_group": "Fm-3m", "share_of_atoms": 0.25, "formation_energy_eV_per_atom": -0.801, "structure_is_from": "the Materials Project"}, {"formula": "NiZn", "space_group": "P4/mmm", "share_of_atoms": 0.125, "formation_energy_eV_per_atom": -0.254, "structure_is_from": "the Materials Project"}], "energy_above_that_mixture_meV_per_atom": -1}, "notes_on_the_results": {"notes": ["The relaxed crystal is itself among the listed phases, one from Alexandria.", "No lower state came from starting with parallel or opposed spins."]}, "run_times": {"relaxation_and_ground_state": ["The learned potential PET-OMat, first guess at the structure, which DFT may not use (4 atoms): 8 s on 4 vCPUs (AMD EPYC).", "r²SCAN single point, 8 runs: from 7 s (4 atoms, 600 k-points, light settings) to 31 s (8 atoms, 300 k-points, spin-polarised, light settings) on 4 vCPUs (AMD EPYC), summing to 1.9 min.", "r²SCAN relaxation (4 atoms, 800 k-points, 5 steps): 14 s on 4 vCPUs (AMD EPYC).", "r²SCAN relaxation (4 atoms, 3,888 k-points, 6 steps): 16 s on 16 vCPUs (AMD EPYC).", "r²SCAN single point with band energies (4 atoms, 800 k-points, bands at 336 k-points): 19 s on 4 vCPUs (AMD EPYC).", "r²SCAN single point with density of states (4 atoms, 15×15×15 k-mesh): 28 s on 4 vCPUs (AMD EPYC).", "r²SCAN+SOC single point with density of states (4 atoms, 15×15×15 k-mesh): 19 s on 16 vCPUs (AMD EPYC).", "Together these used 21 vCPU-minutes."]}}